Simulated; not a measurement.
{"formula": "La2Ir7Al12", "space_group": "P-6", "property": "Mössbauer parameters", "of": {"nucleus": "193Ir"}, "method": {"name": "r²SCAN", "program": "dft", "known_error": "These runs use's own PAW data, which differ from the ground state's."}, "notes": ["Spin–orbit coupling is left out, which can move the gradients at and beside Ir. In our tests it moved some heavy elements' by next to nothing, and Bi's in Bi₂Se₃ by over half."], "structure": {"cell": {"a": 9.881, "c": 4.101}, "sites": [["La", "1a", 0, 0, 0], ["La", "1d", "1/3", "2/3", 0.5], ["Ir", "1e", "2/3", "1/3", 0], ["Ir", "3j", 0.016, 0.4718, 0], ["Ir", "3k", 0.0031, 0.7362, 0.5], ["Al", "3j", 0.1685, 0.7764, 0], ["Al", "3j", 0.3816, 0.2117, 0], ["Al", "3k", 0.0093, 0.279, 0.5], ["Al", "3k", 0.5549, 0.4114, 0.5]], "relaxed_in": "r²SCAN", "starting_structure": "a calculated one from the Alexandria database"}, "values": {"sites": {"Ir1": {"isomer_shift_mm_per_s": 0.45, "quadrupole_splitting_mm_per_s": 3.03, "Vzz_1e21_V_per_m2": 19.6, "asymmetry": 0, "Vzz_axis": "along c"}, "Ir2": {"isomer_shift_mm_per_s": 0.25, "quadrupole_splitting_mm_per_s": -3.31, "Vzz_1e21_V_per_m2": -21.4, "asymmetry": 0.1, "Vzz_axis": "at right angles to c"}, "Ir3": {"isomer_shift_mm_per_s": 0.78, "quadrupole_splitting_mm_per_s": -5.02, "Vzz_1e21_V_per_m2": -32.5, "asymmetry": 0.05, "Vzz_axis": "at right angles to c"}}, "mean_isomer_shift_mm_per_s": 0.5}, "ground_state": {"method": "r²SCAN", "program": "dft", "energy_above_hull_meV_per_atom": 17, "magnetic_order": "none"}, "notes_on_the_results": {"notes": ["The parameters are for atoms at rest. Velocities are for the γ ray of 73 keV. The splitting has the sign of eQVzz, for the ground level's tabulated quadrupole moment Q of +751 mb (Stone, IAEA, INDC(NDS)-0833, 2021). A site's number counts its element's sites in the structure's order.", "By Löwdin's projections in the DFT code, Ir1's d orbitals hold 8.26 electrons, and dxy + dx²−y² − (dxz + dyz)/2 − dz² is +0.05, with z along the axis of Vzz; Ir2's d orbitals hold 8.16 electrons, and dxy + dx²−y² − (dxz + dyz)/2 − dz² is −0.02, with z along the axis of Vzz; Ir3's d orbitals hold 8.21 electrons, and dxy + dx²−y² − (dxz + dyz)/2 − dz² is −0.02, with z along the axis of Vzz. These counts move charge from anions to cations, so they compare only between sites with like neighbours, and to about 0.03 electron. A positive imbalance makes Vzz more positive, but uneven p orbitals, which aren't counted, often outweigh it.", "The isomer shift is against Ir metal, from the density at the nucleus by a straight line that is fitted to the measured shifts of 7 sites. So few sites make the known error itself unsure, and five of them are complex ions, which we calculated in salts of our own choice."]}, "run_times": {"this_property": ["r²SCAN single point with electric field gradients (21 atoms, 784 k-points): 3.3 min on 4 vCPUs (Intel Xeon).", "r²SCAN single point with electric field gradients on a coarser k-mesh as a check (21 atoms, 300 k-points): 1.7 min on 4 vCPUs (Intel Xeon).", "r²SCAN single point (21 atoms, 300 k-points): 22 s on 16 vCPUs (AMD EPYC).", "Together these used 26 vCPU-minutes."]}}